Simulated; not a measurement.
{"material": "amorphous SiO₂/largely crystalline HfO₂ with an oxide layer of 75% Ba and 25% Eu", "family": "dipole layers between amorphous silica and largely crystalline hafnia", "design": {"dopant": "Eu", "codopant": "Ba", "share": 75}, "added_cations_1e14_per_cm2": {"Ba": 5.44, "Eu": 1.81}, "method": "Learned potentials made this structure. NEP89 quenched the two films, and PET-MAD relaxed them, and then, with every mass set to 25 u, melted the middle of the stack at 5000 K, held it at 3200 K for 4.5 ps, cooled it to 1400 K in 9 ps and then to 100 K, and relaxed it. r²SCAN in VASP at 420 eV (PAW, Γ point, dipole correction) then relaxed it for up to 12 steps, towards 0.12 eV/Å. Atoms tagged 0 stayed where the potentials put them, and those tagged 2 moved as one body. A threshold shift is the vacuum step of a blank, which is the same stack with a layer of HfO₂, less this stack's. The learned potential is poor for open 4f shells, so it melted Y in place of Eu, and only the DFT relaxation tells the two apart. There Eu is trivalent, with its 4f electrons held in the core, so their levels are left out of the gap. Our DFT code has no PAW file of Eu, Gd or Yb with 4f in the core, so VASP calculated these cells. The undoped ones are our DFT code's.", "check_against_measurements": "This method missed its check: for six elements, differences between mean shifts were 0.32 V off, where 0.25 was allowed and predicting no change gives 0.44. That supports a large change's direction, and not its size. The other quantities are unchecked. No measured shift was compared for Ba. No measured shift was compared for Eu.", "limits": "There is no silicon channel, gate metal or fixed charge, and the layer was put at the interface by hand. The potentials have no explicit long-range electrostatics. PET-MAD's energies favour large dipoles more than r²SCAN's do, so it probably exaggerates differences between layers. The slab's free faces can set its gap. The melt's height is fixed by an assumed volume for each oxide, which the added thickness mostly repeats.", "note": "This is one small glass. Its step scatters from glass to glass by 0.6 to 1.2 V, depending on the layer, so only the mean of many is a prediction. A state's shares are of its weight inside VASP's PAW spheres, and another division would give other shares.", "zero_of_the_shifts": "The blank only adds HfO₂ to HfO₂, which should shift nothing, yet its vacuum step lies 0.26 ± 0.05 V from that of the stack with no layer, for an unknown cause. So the zero of these shifts is unsure by about that much, and those from the blank were mostly more negative than the measured ones.", "threshold_shift_of_all_cells_V": {"mean": -1.198, "standard_error": 0.086, "cells": 127, "mean_from_the_stack_with_no_layer": -0.934}, "r2SCAN": {"vacuum_step_hafnia_less_silica_eV": 0.355, "slab_gap_eV": 3.34, "highest_filled_state_shares": {"Si": 0.0, "O": 0.94, "Hf": 0.05, "Eu": 0.0, "Ba": 0.02}, "lowest_empty_state_shares": {"Si": 0.25, "O": 0.46, "Hf": 0.01, "Eu": 0.27, "Ba": 0.01}, "threshold_shift_V": -2.377, "largest_force_left_eV_per_angstrom": 0.126, "dopants": {"Ba": {"effective_coordination_number": 5.42, "oxygen_bond_angstrom": 2.686, "share_of_its_oxygens_on_Si": 0.48, "share_of_its_oxygens_on_Hf": 0.67}, "Eu": {"effective_coordination_number": 4.03, "oxygen_bond_angstrom": 2.225, "share_of_its_oxygens_on_Si": 1.0, "share_of_its_oxygens_on_Hf": 0.0}}, "Si_O_Si_bridges": 41, "oxygens_on_one_Si": 14, "O_O_bonds": 0}, "structure_from_the_learned_potentials": {"cell_angstrom": [10.5, 10.5, 30.0], "elements": "Si O Si O Si O Si Si O O O Si O Si O O O Si O O O O Si O Si O O O O Si O O O O O O Si Si Si Si Si O O O O O Si O O O O O O O O O Si O O O Si Si O O O Si O Si O O Si Si O O Hf Hf O O Hf O Hf O O O O Hf Hf O Hf O Hf O O Hf O O O O O Hf O Hf O O O O Hf O O O O Hf O O Hf O O Hf Hf O O Hf O Hf Hf O Hf O O O Hf O O O Hf O O O O O O Hf Hf O Eu Ba O O O O Ba Ba O O O O Eu Ba O Ba Ba", "tags": "01010000111111011111110110011001001011101000011110000010000101001101001012122112212112211222111221112121111122121111221112221212122122122212122211111111111111111", "positions_angstrom": [[3.743, 9.258, 7.468], [3.172, 3.915, 10.528], [0.996, 9.025, 6.627], [3.607, 1.344, 10.863], [5.669, 6.847, 7.635], [3.729, 0.395, 7.682], [1.188, 6.043, 6.308], [9.689, 3.949, 6.076], [8.98, 0.178, 10.678], [2.19, 0.342, 12.859], [7.402, 4.065, 12.357], [8.708, 1.288, 9.542], [1.594, 7.546, 10.466], [1.575, 3.94, 11.042], [6.398, 7.084, 9.06], [6.94, 7.543, 13.894], [4.091, 5.001, 15.946], [7.87, 4.006, 13.908], [6.943, 4.701, 9.865], [9.739, 8.324, 11.608], [8.188, 2.517, 14.374], [2.323, 8.1, 13.261], [3.985, 4.706, 6.429], [9.162, 10.1, 13.403], [9.886, 9.199, 14.623], [5.349, 4.508, 5.503], [6.988, 3.467, 7.337], [8.458, 2.646, 10.43], [1.276, 2.352, 11.446], [10.188, 5.199, 8.742], [9.614, 4.097, 7.704], [1.539, 5.062, 12.22], [8.946, 6.193, 9.026], [3.477, 3.138, 6.667], [0.913, 9.82, 14.795], [4.702, 2.614, 8.749], [5.523, 4.143, 15.886], [6.649, 7.687, 12.342], [4.288, 2.691, 10.29], [4.295, 1.884, 7.365], [7.152, 3.494, 10.902], [2.595, 9.152, 6.319], [4.532, 5.652, 7.679], [8.241, 4.316, 5.371], [0.747, 9.041, 8.238], [0.39, 4.458, 10.027], [2.325, 9.573, 13.951], [7.67, 6.699, 11.384], [7.176, 9.217, 11.881], [8.18, 1.117, 6.333], [0.695, 7.567, 5.96], [9.844, 1.242, 8.342], [0.072, 10.287, 6.139], [0.232, 5.026, 5.49], [1.6, 10.263, 10.353], [2.716, 5.594, 5.904], [6.854, 4.629, 6.185], [5.634, 1.477, 6.552], [7.288, 1.22, 8.743], [5.697, 2.761, 11.088], [9.772, 1.103, 6.691], [8.792, 9.557, 11.854], [5.046, 8.304, 7.132], [3.22, 8.6, 8.862], [6.657, 4.737, 14.779], [7.511, 6.21, 9.834], [6.85, 6.189, 6.695], [1.721, 8.835, 9.528], [0.929, 5.877, 7.919], [10.278, 2.436, 5.892], [2.127, 0.902, 11.352], [7.044, 1.832, 7.247], [6.286, 10.318, 16.159], [3.089, 3.053, 22.616], [5.551, 8.33, 19.358], [1.84, 6.545, 24.203], [5.943, 4.799, 24.627], [9.369, 10.264, 18.76], [2.881, 10.028, 20.391], [0.693, 4.796, 24.629], [1.84, 3.047, 24.203], [3.869, 3.454, 18.559], [8.338, 3.046, 22.617], [9.493, 3.106, 18.991], [1.504, 2.98, 18.839], [9.752, 8.295, 23.099], [7.09, 3.047, 24.203], [9.186, 9.453, 16.049], [2.892, 2.977, 20.491], [0.696, 8.296, 24.623], [4.502, 8.299, 23.098], [5.617, 10.049, 22.813], [7.224, 5.166, 20.123], [5.549, 4.473, 19.185], [9.634, 6.433, 18.835], [0.695, 1.297, 24.626], [8.337, 6.55, 22.616], [9.191, 1.302, 20.906], [2.097, 5.937, 18.556], [2.484, 4.172, 17.094], [3.136, 4.8, 24.575], [0.379, 4.786, 19.154], [0.366, 6.544, 22.813], [4.722, 6.492, 19.089], [4.349, 8.334, 21.024], [1.93, 8.18, 20.267], [8.309, 9.898, 20.499], [7.146, 8.101, 20.589], [0.368, 3.047, 22.812], [3.087, 10.046, 22.615], [9.608, 8.395, 20.97], [9.753, 4.795, 23.1], [4.064, 9.504, 18.77], [9.591, 4.832, 20.984], [0.257, 1.371, 19.354], [4.319, 4.634, 20.935], [8.387, 1.301, 24.574], [1.839, 10.046, 24.2], [2.994, 6.46, 20.372], [1.484, 1.358, 20.895], [6.776, 10.163, 19.181], [9.753, 1.298, 23.099], [5.945, 1.297, 24.628], [7.089, 6.548, 24.202], [8.177, 3.236, 20.485], [3.137, 8.297, 24.573], [8.55, 6.633, 20.524], [3.137, 1.299, 24.568], [6.491, 2.76, 19.697], [8.384, 4.798, 24.571], [4.502, 4.798, 23.1], [2.196, 2.614, 16.015], [8.388, 8.298, 24.575], [8.337, 10.049, 22.617], [7.643, 9.754, 17.366], [5.616, 3.048, 22.814], [3.088, 6.548, 22.616], [5.946, 8.3, 24.626], [5.283, 2.615, 15.546], [0.364, 10.046, 22.813], [1.751, 4.787, 20.725], [4.505, 1.297, 23.097], [7.091, 10.048, 24.204], [5.616, 6.549, 22.812], [10.069, 6.493, 12.614], [0.866, 8.329, 17.953], [3.608, 9.792, 14.867], [9.225, 4.91, 13.96], [5.12, 7.386, 11.931], [10.01, 7.611, 14.411], [0.327, 2.348, 14.492], [3.994, 0.977, 17.11], [4.054, 1.283, 20.87], [1.682, 0.09, 18.71], [6.876, 7.956, 17.61], [0.515, 4.718, 17.005], [3.084, 6.814, 11.771], [8.63, 5.976, 16.406], [6.288, 4.57, 17.276], [6.212, 0.872, 13.932], [5.061, 7.678, 15.585]]}, "structure_after_r2SCAN": {"cell_angstrom": [10.5, 10.5, 30.0], "elements": "Si O Si O Si O Si Si O O O Si O Si O O O Si O O O O Si O Si O O O O Si O O O O O O Si Si Si Si Si O O O O O Si O O O O O O O O O Si O O O Si Si O O O Si O Si O O Si Si O O Hf Hf O O Hf O Hf O O O O Hf Hf O Hf O Hf O O Hf O O O O O Hf O Hf O O O O Hf O O O O Hf O O Hf O O Hf Hf O O Hf O Hf Hf O Hf O O O Hf O O O Hf O O O O O O Hf Hf O Eu Ba O O O O Ba Ba O O O O Eu Ba O Ba Ba", "tags": "01010000111111011111110110011001001011101000011110000010000101001101001012122112212112211222111221112121111122121111221112221212122122122212122211111111111111111", "positions_angstrom": [[3.743, 9.258, 7.468], [3.205, 3.914, 10.464], [0.996, 9.025, 6.627], [3.627, 1.337, 10.823], [5.669, 6.847, 7.635], [3.729, 0.395, 7.682], [1.188, 6.043, 6.308], [9.689, 3.949, 6.076], [8.994, 0.418, 10.759], [2.238, 0.443, 12.844], [7.479, 3.985, 12.322], [8.714, 1.382, 9.526], [1.637, 7.53, 10.514], [1.63, 3.95, 11.017], [6.398, 7.084, 9.06], [7.203, 7.671, 13.914], [4.356, 5.21, 15.758], [8.074, 4.11, 13.822], [6.848, 4.788, 9.896], [9.806, 8.464, 11.266], [8.434, 2.67, 14.394], [2.667, 8.276, 13.263], [3.985, 4.706, 6.429], [9.419, 10.106, 13.304], [10.159, 9.194, 14.486], [5.349, 4.508, 5.503], [6.988, 3.467, 7.337], [8.474, 2.826, 10.234], [1.286, 2.366, 11.325], [10.188, 5.199, 8.742], [9.614, 4.097, 7.704], [1.672, 5.033, 12.215], [8.946, 6.193, 9.026], [3.477, 3.138, 6.667], [1.147, 9.825, 14.831], [4.702, 2.614, 8.749], [5.787, 4.352, 15.74], [6.84, 7.769, 12.379], [4.307, 2.686, 10.287], [4.295, 1.884, 7.365], [7.153, 3.542, 10.854], [2.595, 9.152, 6.319], [4.532, 5.652, 7.679], [8.241, 4.316, 5.371], [0.747, 9.041, 8.238], [0.41, 4.545, 10.059], [2.554, 9.747, 13.958], [7.794, 6.741, 11.377], [7.316, 9.284, 11.852], [8.18, 1.117, 6.333], [0.695, 7.567, 5.96], [9.844, 1.242, 8.342], [0.072, 10.287, 6.139], [0.232, 5.026, 5.49], [1.621, 10.261, 10.351], [2.716, 5.594, 5.904], [6.854, 4.629, 6.185], [5.634, 1.477, 6.552], [7.288, 1.22, 8.743], [5.727, 2.765, 11.057], [9.772, 1.103, 6.691], [8.924, 9.655, 11.78], [5.046, 8.304, 7.132], [3.22, 8.6, 8.862], [6.897, 4.935, 14.628], [7.52, 6.25, 9.851], [6.85, 6.189, 6.695], [1.713, 8.824, 9.556], [0.929, 5.877, 7.919], [10.278, 2.436, 5.892], [2.139, 0.928, 11.328], [7.044, 1.832, 7.247], [6.621, 10.502, 16.006], [3.391, 3.148, 22.378], [5.851, 8.417, 19.163], [2.142, 6.64, 23.965], [6.246, 4.894, 24.388], [9.656, 10.386, 18.52], [3.205, 10.098, 20.172], [0.996, 4.891, 24.391], [2.143, 3.142, 23.965], [4.177, 3.598, 18.388], [8.641, 3.141, 22.379], [9.797, 3.186, 18.762], [1.806, 3.07, 18.634], [10.054, 8.39, 22.86], [7.393, 3.142, 23.965], [9.392, 9.241, 15.9], [3.176, 3.07, 20.288], [0.998, 8.391, 24.385], [4.805, 8.394, 22.86], [5.92, 10.144, 22.575], [7.53, 5.258, 19.964], [5.867, 4.594, 19.029], [9.914, 6.496, 18.59], [0.998, 1.392, 24.388], [8.64, 6.645, 22.378], [9.504, 1.39, 20.678], [2.363, 6.035, 18.314], [2.828, 4.316, 16.939], [3.439, 4.896, 24.337], [0.651, 4.86, 18.906], [0.668, 6.639, 22.575], [4.999, 6.592, 18.895], [4.66, 8.468, 20.803], [2.252, 8.258, 20.066], [8.624, 9.982, 20.286], [7.474, 8.173, 20.344], [0.671, 3.142, 22.574], [3.389, 10.142, 22.377], [9.917, 8.484, 20.723], [10.055, 4.89, 22.862], [4.352, 9.535, 18.506], [9.91, 4.916, 20.739], [0.573, 1.473, 19.171], [4.615, 4.743, 20.727], [8.69, 1.396, 24.336], [2.142, 10.141, 23.962], [3.281, 6.54, 20.152], [1.771, 1.487, 20.711], [7.068, 10.244, 18.999], [10.056, 1.393, 22.861], [6.247, 1.392, 24.39], [7.391, 6.643, 23.964], [8.49, 3.33, 20.261], [3.44, 8.392, 24.335], [8.867, 6.715, 20.307], [3.439, 1.394, 24.33], [6.811, 2.871, 19.453], [8.687, 4.894, 24.333], [4.805, 4.894, 22.861], [2.633, 2.744, 15.884], [8.69, 8.393, 24.337], [8.639, 10.144, 22.379], [7.936, 9.863, 17.199], [5.919, 3.143, 22.576], [3.39, 6.643, 22.378], [6.248, 8.395, 24.388], [5.559, 2.821, 15.405], [0.666, 10.141, 22.575], [2.04, 4.887, 20.471], [4.807, 1.392, 22.859], [7.393, 10.143, 23.966], [5.919, 6.644, 22.574], [10.227, 6.553, 12.243], [1.139, 8.438, 17.784], [3.855, 10.056, 14.817], [9.407, 5.024, 13.718], [5.322, 7.428, 11.988], [10.34, 7.657, 14.073], [0.549, 2.876, 14.66], [4.405, 1.174, 17.079], [4.345, 1.372, 20.593], [1.989, 0.18, 18.554], [7.104, 8.085, 17.406], [0.828, 4.731, 16.724], [3.266, 6.834, 11.843], [8.833, 6.28, 16.129], [6.548, 4.789, 17.121], [6.444, 1.083, 13.836], [5.22, 7.888, 15.554]]}, "run_times": ["melt and quench of 2 cells with the learned potential PET-MAD, 64 runs (161 atoms): 1,944 to 5,264 s each on 4 vCPUs (AMD EPYC, Intel Xeon).", "r²SCAN relaxation in VASP, 128 runs (161 atoms): 1,142 to 6,429 s each on 16 vCPUs (AMD EPYC, Intel Xeon).", "HSE06 single point in VASP, 4 runs (161 atoms): 1,401 to 2,580 s each on 16 vCPUs (AMD EPYC)."]}